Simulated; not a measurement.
{"formula": "Ti5Pt4Zn", "space_group": "P4/mmm", "property": "altermagnetism and spin splitting", "method": {"name": "r²SCAN", "program": "dft", "known_error": "Its classing of a given order agreed with a second analysis for all 137 antiferromagnets in our tests, so it is as sure as the calculated order and structure."}, "notes": ["In the calculated order, spins are parallel out to 2.82 Å, and opposed in all of the Ti2–Ti3 pairs at 3.85 Å and in all of the Ti1–Ti2 pairs at 3.87 Å. An element's sites are numbered as they come in the structure. The real crystal's pattern can be another.", "The values leave out spin–orbit coupling.", "The remaining notes are on the crystal's structure and ground state.", "r²SCAN can give a metal moments that are too large, or that the real one lacks, and can choose the wrong order."], "caution": "The crystal's structure or ground state is in some doubt; see the notes after the results.", "values": {"is_altermagnet": false, "largest_spin_moment_within_a_sphere_μB": 0.72}, "structure": {"cell": {"a": 2.819, "c": 19.363}, "sites": [["Ti", "1a", 0, 0, 0], ["Ti", "2g", 0, 0, 0.2001], ["Ti", "2g", 0, 0, 0.3992], ["Pt", "2h", 0.5, 0.5, 0.0998], ["Pt", "2h", 0.5, 0.5, 0.2998], ["Zn", "1d", 0.5, 0.5, 0.5]], "relaxed_in": "r²SCAN", "starting_structure": "a calculated one from the Alexandria database"}, "ground_state": {"method": "r²SCAN", "program": "dft", "energy_above_hull_meV_per_atom": 46, "magnetic_order": "antiferromagnetic", "kind_of_order_is_decided_in_this_method": false}, "notes_on_the_results": {"notes": ["It isn't an altermagnet, since a translation takes one spin's atoms to the other's, which makes the two spins' bands the same at every k-point. None of the orders that were searched is one.", "The remaining notes are on the crystal's structure and ground state.", "The magnetic order is undecided, since the lowest states are too close to rank with confidence."]}}